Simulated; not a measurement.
{"material": "amorphous SiO₂/largely crystalline HfO₂ with an oxide layer of 75% Eu and 25% Rb", "family": "dipole layers between amorphous silica and largely crystalline hafnia", "design": {"dopant": "Rb", "codopant": "Eu", "share": 75}, "added_cations_1e14_per_cm2": {"Eu": 5.44, "Rb": 1.81}, "method": "Learned potentials made this structure. NEP89 quenched the two films, and PET-MAD relaxed them, and then, with every mass set to 25 u, melted the middle of the stack at 5000 K, held it at 3200 K for 4.5 ps, cooled it to 1400 K in 9 ps and then to 100 K, and relaxed it. r²SCAN in VASP at 420 eV (PAW, Γ point, dipole correction) then relaxed it for up to 12 steps, towards 0.12 eV/Å. Atoms tagged 0 stayed where the potentials put them, and those tagged 2 moved as one body. A threshold shift is the vacuum step of a blank, which is the same stack with a layer of HfO₂, less this stack's. The learned potential is poor for open 4f shells, so it melted Y in place of Eu, and only the DFT relaxation tells the two apart. There Eu is trivalent, with its 4f electrons held in the core, so their levels are left out of the gap. Our DFT code has no PAW file of Eu, Gd or Yb with 4f in the core, so VASP calculated these cells. The undoped ones are our DFT code's.", "check_against_measurements": "This method missed its check: for six elements, differences between mean shifts were 0.32 V off, where 0.25 was allowed and predicting no change gives 0.44. That supports a large change's direction, and not its size. The other quantities are unchecked. No measured shift was compared for Eu. No measured shift was compared for Rb.", "limits": "There is no silicon channel, gate metal or fixed charge, and the layer was put at the interface by hand. The potentials have no explicit long-range electrostatics. PET-MAD's energies favour large dipoles more than r²SCAN's do, so it probably exaggerates differences between layers. The slab's free faces can set its gap. The melt's height is fixed by an assumed volume for each oxide, which the added thickness mostly repeats.", "note": "This is one small glass. Its step scatters from glass to glass by 0.6 to 1.2 V, depending on the layer, so only the mean of many is a prediction. A state's shares are of its weight inside VASP's PAW spheres, and another division would give other shares.", "zero_of_the_shifts": "The blank only adds HfO₂ to HfO₂, which should shift nothing, yet its vacuum step lies 0.26 ± 0.05 V from that of the stack with no layer, for an unknown cause. So the zero of these shifts is unsure by about that much, and those from the blank were mostly more negative than the measured ones.", "threshold_shift_of_all_cells_V": {"mean": -0.809, "standard_error": 0.083, "cells": 127, "mean_from_the_stack_with_no_layer": -0.547}, "r2SCAN": {"vacuum_step_hafnia_less_silica_eV": -0.139, "slab_gap_eV": 4.274, "highest_filled_state_shares": {"Si": 0.0, "O": 0.94, "Hf": 0.06, "Rb": 0.0, "Eu": 0.0}, "lowest_empty_state_shares": {"Si": 0.15, "O": 0.35, "Hf": 0.11, "Rb": 0.03, "Eu": 0.36}, "threshold_shift_V": -1.462, "largest_force_left_eV_per_angstrom": 0.217, "dopants": {"Eu": {"effective_coordination_number": 5.44, "oxygen_bond_angstrom": 2.327, "share_of_its_oxygens_on_Si": 0.29, "share_of_its_oxygens_on_Hf": 0.82}, "Rb": {"effective_coordination_number": 5.87, "oxygen_bond_angstrom": 3.062, "share_of_its_oxygens_on_Si": 0.5, "share_of_its_oxygens_on_Hf": 0.5}}, "Si_O_Si_bridges": 44, "oxygens_on_one_Si": 8, "O_O_bonds": 0}, "structure_from_the_learned_potentials": {"cell_angstrom": [10.5, 10.5, 29.0], "elements": "Si Si Si Si O Si O O O O O O O O Si O Si O O O O Si Si O Si O Si Si O Si O Si O O Si O O Si Si O Si O O O Si O Si O O O O O O O O Si O O O Si O O O O O O Si O O O Si O O O O Hf Hf Hf O O Hf O Hf O Hf O O Hf O O Hf Hf O O Hf Hf O O Hf Hf O O O O Hf O O Hf O Hf O O Hf O O O O O O O Hf O O O O Hf Hf O O O O O Hf Hf O O O O O O O O Hf Hf Rb O O Eu Eu O O Rb Eu O O O Eu Eu O Eu O O", "tags": "101101010100101010011001100100000010100100011100110111110010110101011110122222222111122111122121111111221112212121212212111211212211122212122222111111111111111111", "positions_angstrom": [[5.165, 9.847, 11.806], [0.029, 0.477, 6.185], [3.857, 1.964, 11.657], [1.342, 1.168, 9.878], [0.359, 4.674, 5.546], [9.182, 2.52, 11.069], [9.82, 3.483, 7.568], [8.294, 1.22, 11.455], [0.684, 6.24, 7.756], [6.776, 9.598, 11.783], [0.181, 1.954, 5.534], [3.672, 9.9, 7.838], [0.111, 7.454, 9.993], [10.15, 7.222, 5.557], [4.353, 3.934, 9.47], [7.643, 7.976, 5.635], [10.341, 6.092, 9.109], [6.54, 6.491, 7.433], [8.519, 3.264, 5.265], [4.625, 10.081, 10.284], [1.242, 8.541, 12.202], [5.299, 6.483, 8.445], [2.772, 0.63, 7.236], [1.477, 3.967, 12.258], [8.227, 10.125, 11.314], [7.267, 3.893, 7.488], [9.726, 9.904, 8.706], [1.736, 4.827, 10.97], [4.418, 3.445, 7.937], [9.18, 8.419, 6.062], [9.658, 9.838, 5.386], [4.358, 3.107, 6.366], [4.987, 6.878, 5.354], [2.139, 1.494, 8.464], [9.375, 2.926, 14.07], [1.559, 10.446, 6.394], [4.509, 8.647, 12.611], [0.732, 6.16, 6.126], [6.57, 6.749, 5.845], [5.127, 7.936, 9.101], [3.713, 6.039, 6.017], [9.44, 8.628, 7.681], [3.912, 6.239, 7.621], [4.77, 2.753, 10.517], [3.976, 9.08, 9.215], [0.373, 4.919, 10.084], [8.556, 4.02, 8.442], [9.779, 0.637, 7.63], [4.879, 0.875, 12.376], [10.025, 1.472, 14.101], [2.232, 6.563, 5.624], [0.126, 2.106, 10.417], [5.344, 5.269, 9.558], [0.217, 9.076, 14.579], [8.371, 3.291, 9.871], [10.314, 8.502, 13.148], [7.074, 5.351, 5.194], [8.817, 5.601, 8.765], [9.1, 3.388, 12.446], [9.993, 3.36, 5.957], [7.895, 2.923, 14.821], [2.508, 1.275, 11.029], [3.708, 4.437, 5.669], [0.588, 10.207, 9.608], [3.584, 1.677, 6.277], [10.406, 4.066, 14.664], [7.146, 3.866, 5.863], [2.848, 4.286, 9.914], [2.603, 8.454, 9.805], [8.497, 9.804, 9.742], [1.524, 7.771, 10.786], [5.812, 2.971, 5.633], [0.319, 2.707, 19.35], [0.775, 6.785, 23.753], [7.779, 6.785, 23.746], [4.278, 0.166, 22.275], [6.028, 2.831, 23.376], [7.778, 0.168, 22.277], [6.028, 4.301, 21.983], [9.53, 6.83, 21.79], [9.527, 2.83, 23.382], [5.694, 1.551, 15.554], [9.407, 8.96, 19.827], [6.105, 5.097, 14.654], [3.219, 8.597, 16.923], [6.029, 6.829, 21.79], [9.528, 4.302, 21.992], [2.523, 0.06, 19.411], [2.479, 5.029, 18.183], [5.668, 3.4, 17.407], [9.413, 1.283, 18.954], [7.778, 5.416, 22.272], [7.774, 3.978, 23.803], [3.879, 3.847, 15.416], [0.778, 5.418, 22.278], [2.045, 3.808, 14.204], [6.765, 0.643, 17.889], [2.925, 9.392, 15.17], [7.256, 2.2, 16.788], [1.465, 6.739, 18.712], [2.497, 8.426, 19.012], [7.905, 5.346, 20.076], [2.524, 1.582, 21.793], [2.527, 9.554, 21.992], [9.564, 4.315, 19.478], [9.526, 5.121, 17.706], [3.082, 2.078, 18.892], [0.776, 0.168, 22.278], [6.03, 1.578, 21.792], [5.055, 5.34, 16.228], [2.524, 6.832, 21.794], [7.556, 8.268, 19.172], [4.278, 5.417, 22.274], [4.186, 4.675, 20.197], [4.28, 6.783, 23.748], [5.017, 9.052, 17.724], [9.527, 9.553, 21.986], [4.279, 3.976, 23.801], [10.037, 7.261, 19.038], [6.029, 9.55, 21.986], [6.138, 9.801, 19.156], [1.982, 5.781, 14.445], [1.467, 7.305, 16.831], [0.777, 1.536, 23.753], [0.847, 5.189, 20.158], [8.138, 6.67, 17.976], [2.528, 2.83, 23.378], [2.401, 0.052, 17.431], [7.776, 9.227, 23.803], [0.775, 9.228, 23.804], [8.03, 0.084, 20.15], [4.407, 10.417, 20.118], [2.456, 3.796, 19.707], [2.526, 8.081, 23.38], [4.278, 9.225, 23.802], [0.778, 3.978, 23.806], [9.266, 1.615, 16.958], [7.778, 1.536, 23.752], [8.061, 2.886, 18.948], [4.277, 1.534, 23.747], [2.528, 4.303, 21.989], [9.527, 1.581, 21.796], [6.028, 8.079, 23.376], [9.527, 8.079, 23.376], [6.699, 9.186, 15.246], [4.168, 7.08, 15.821], [1.948, 2.122, 15.437], [2.992, 7.723, 13.885], [3.73, 1.956, 16.69], [3.69, 2.971, 12.918], [2.193, 6.375, 11.308], [7.67, 6.036, 11.994], [6.137, 4.203, 19.429], [0.625, 10.482, 20.176], [9.836, 6.987, 13.342], [9.262, 9.37, 12.269], [5.67, 3.052, 14.041], [0.497, 0.472, 15.744], [8.564, 7.249, 16.225], [10.403, 6.29, 15.393], [9.765, 9.923, 18.182], [6.302, 5.858, 17.804]]}, "structure_after_r2SCAN": {"cell_angstrom": [10.5, 10.5, 29.0], "elements": "Si Si Si Si O Si O O O O O O O O Si O Si O O O O Si Si O Si O Si Si O Si O Si O O Si O O Si Si O Si O O O Si O Si O O O O O O O O Si O O O Si O O O O O O Si O O O Si O O O O Hf Hf Hf O O Hf O Hf O Hf O O Hf O O Hf Hf O O Hf Hf O O Hf Hf O O O O Hf O O Hf O Hf O O Hf O O O O O O O Hf O O O O Hf Hf O O O O O Hf Hf O O O O O O O O Hf Hf Rb O O Eu Eu O O Rb Eu O O O Eu Eu O Eu O O", "tags": "101101010100101010011001100100000010100100011100110111110010110101011110122222222111122111122121111111221112212121212212111211212211122212122222111111111111111111", "positions_angstrom": [[5.199, 9.866, 11.737], [0.029, 0.477, 6.185], [3.893, 1.967, 11.63], [1.361, 1.154, 9.879], [0.359, 4.674, 5.546], [9.232, 2.579, 11.042], [9.82, 3.483, 7.568], [8.303, 1.322, 11.497], [0.684, 6.24, 7.756], [6.821, 9.652, 11.774], [0.181, 1.954, 5.534], [3.672, 9.9, 7.838], [0.106, 7.466, 9.943], [10.15, 7.222, 5.557], [4.384, 3.928, 9.463], [7.643, 7.976, 5.635], [10.338, 6.083, 9.105], [6.54, 6.491, 7.433], [8.519, 3.264, 5.265], [4.69, 10.115, 10.208], [1.303, 8.684, 11.988], [5.299, 6.483, 8.445], [2.772, 0.63, 7.236], [1.549, 3.992, 12.213], [8.259, 10.23, 11.332], [7.267, 3.893, 7.488], [9.726, 9.904, 8.706], [1.764, 4.844, 10.92], [4.418, 3.445, 7.937], [9.18, 8.419, 6.062], [9.658, 9.838, 5.386], [4.358, 3.107, 6.366], [4.987, 6.878, 5.354], [2.139, 1.494, 8.464], [9.602, 3.138, 13.942], [1.559, 10.446, 6.394], [4.546, 8.618, 12.45], [0.732, 6.16, 6.126], [6.57, 6.749, 5.845], [5.178, 7.945, 9.082], [3.713, 6.039, 6.017], [9.44, 8.628, 7.681], [3.912, 6.239, 7.621], [4.82, 2.73, 10.474], [4.024, 9.083, 9.186], [0.394, 4.897, 10.039], [8.556, 4.02, 8.442], [9.779, 0.637, 7.63], [4.876, 0.856, 12.339], [10.178, 1.646, 13.979], [2.232, 6.563, 5.624], [0.141, 2.09, 10.389], [5.365, 5.269, 9.552], [0.651, 9.16, 14.363], [8.369, 3.264, 9.838], [10.462, 8.624, 13.011], [7.074, 5.351, 5.194], [8.817, 5.601, 8.765], [9.236, 3.548, 12.331], [9.993, 3.36, 5.957], [8.139, 3.287, 14.667], [2.535, 1.27, 11.017], [3.708, 4.437, 5.669], [0.611, 10.192, 9.58], [3.584, 1.677, 6.277], [10.65, 4.24, 14.543], [7.146, 3.866, 5.863], [2.88, 4.286, 9.882], [2.646, 8.428, 9.69], [8.515, 9.875, 9.762], [1.556, 7.782, 10.671], [5.812, 2.971, 5.633], [0.698, 3.196, 19.042], [1.119, 7.296, 23.399], [8.123, 7.296, 23.392], [4.622, 0.677, 21.921], [6.372, 3.342, 23.022], [8.122, 0.679, 21.923], [6.372, 4.812, 21.629], [9.874, 7.341, 21.436], [9.871, 3.341, 23.028], [6.067, 1.795, 15.252], [9.762, 9.385, 19.498], [6.303, 5.443, 14.408], [3.633, 8.966, 16.78], [6.373, 7.34, 21.436], [9.872, 4.812, 21.638], [2.85, 0.49, 19.198], [2.807, 5.462, 17.85], [6.002, 3.762, 17.074], [9.813, 1.743, 18.728], [8.122, 5.927, 21.918], [8.118, 4.489, 23.449], [4.161, 4.077, 15.185], [1.122, 5.929, 21.924], [2.26, 3.981, 14.112], [6.858, 1.126, 17.746], [3.393, 9.855, 15.068], [7.519, 2.517, 16.527], [1.81, 7.178, 18.434], [2.852, 8.82, 18.811], [8.229, 5.812, 19.746], [2.868, 2.092, 21.439], [2.871, 10.065, 21.638], [9.897, 4.765, 19.216], [9.798, 5.549, 17.431], [3.412, 2.488, 18.625], [1.12, 0.679, 21.924], [6.374, 2.089, 21.438], [5.278, 5.626, 16.008], [2.868, 7.343, 21.44], [7.924, 8.71, 18.91], [4.622, 5.928, 21.92], [4.488, 5.137, 19.872], [4.624, 7.294, 23.394], [5.419, 9.376, 17.556], [9.871, 10.064, 21.632], [4.623, 4.487, 23.447], [10.388, 7.702, 18.707], [6.373, 10.061, 21.632], [6.468, 10.216, 18.98], [2.2, 5.951, 14.348], [1.84, 7.759, 16.562], [1.121, 2.047, 23.399], [1.19, 5.65, 19.832], [8.349, 7.064, 17.762], [2.872, 3.341, 23.024], [2.694, 0.372, 17.267], [8.12, 9.738, 23.449], [1.119, 9.739, 23.45], [8.398, 0.536, 19.817], [4.736, 10.879, 19.833], [2.777, 4.23, 19.376], [2.87, 8.592, 23.026], [4.622, 9.736, 23.448], [1.122, 4.489, 23.452], [9.494, 1.995, 16.759], [8.122, 2.046, 23.398], [8.47, 3.298, 18.781], [4.621, 2.045, 23.393], [2.872, 4.814, 21.635], [9.871, 2.092, 21.442], [6.372, 8.59, 23.022], [9.871, 8.59, 23.022], [6.785, 9.384, 14.966], [4.442, 7.403, 15.68], [2.144, 2.364, 15.328], [2.971, 8.04, 13.899], [4.069, 2.095, 16.419], [3.786, 3.042, 12.828], [2.191, 6.396, 11.218], [7.592, 6.48, 12.059], [6.457, 4.5, 19.181], [0.928, 10.992, 19.856], [9.959, 7.128, 13.212], [9.319, 9.526, 12.299], [5.916, 3.363, 13.762], [0.725, 0.636, 15.662], [8.784, 7.678, 16.03], [10.603, 6.476, 15.313], [10.166, 10.361, 17.863], [6.566, 6.208, 17.527]]}, "run_times": ["melt and quench of 2 cells with the learned potential PET-MAD, 64 runs (162 atoms): 2,958 to 5,435 s each on 4 vCPUs (AMD EPYC, Intel Xeon).", "r²SCAN relaxation in VASP, 127 runs (162 atoms): 1,085 to 6,194 s each on 16 vCPUs (AMD EPYC, Intel Xeon).", "HSE06 single point in VASP, 4 runs (162 atoms): 1,265 to 1,934 s each on 16 vCPUs (AMD EPYC, Intel Xeon)."]}